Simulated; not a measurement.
{"formula": "LaRh2Sb", "space_group": "Pnma", "property": "optical response and colour of a metal", "method": {"name": "r²SCAN", "program": "dft", "known_error": "In our tests on 21 metals, its reflectance near 633 nm missed the measured one by 4 percentage points in the median, but by 19 to 28 in copper, TiN and AuAl₂, and in an earlier test by 38 in VN."}, "notes": ["The spectrum is that of independent particles, without local fields or spin–orbit coupling. The free electrons' damping isn't calculated, but taken as 0.1 eV. The transitions between bands are smeared by 0.1 eV, and their lifetimes, which would smooth peaks and dips, are left out.", "A reflectance is a flat surface's at normal incidence, and the colour is that of its mirror reflection in daylight. They and ε are means over polarisations. The film is free-standing and has that mean ε, and the sunlight is AM1.5G. The sphere is far smaller than the wavelength, and a value for a range is a mean over photon energy.", "r²SCAN misplaces the f levels of La, so the transitions from or to them are unreliable.", "The lowest plasmon is taken as the first energy at which ε₁ rises through zero with an ε₂ under 2, or under 5 if that zero is sharp. The strongest peak of energy loss can lie far higher. Over 8 eV ε₁ often grazes zero, so the plasmon can be many eV wide, and another zero could have counted. Its energy hasn't been tested against measurement."], "values": {"unscreened_plasma_energy_of_free_electrons_eV": 2.64, "least_unscreened_plasma_energy_over_polarisations_eV": 1.78, "polarisation_of_plasmon_and_onset": "along b", "lowest_plasmon_eV": 12.49, "interband_onset_eV": null, "reflectance_percent": {"450 nm": 47, "550 nm": 50, "633 nm": 51, "650 nm": 51}, "permittivity_at_633_nm": {"ε1": 2.8, "ε2": 18}, "interband_ε2": {"0.5 eV": 42, "0.75 eV": 32, "1 eV": 30, "1.25 eV": 24, "1.5 eV": 26, "2 eV": 18, "3 eV": 13, "5 eV": 8.5}, "colour_CIELAB": {"L*": 76, "a*": -1, "b*": 4, "C*": 4}, "sunlight_absorbed_by_an_opaque_piece_percent": 47, "daylight_through_a_10_nm_film_percent": 25, "width_of_hyperbolic_range_eV": 0.0, "absorption_of_a_small_sphere_in_water_um2_per_um3": {"400 to 700 nm": 15, "700 to 1350 nm": 4.8}, "mean_interband_ε2_from_800_to_2500_nm": 29}, "structure": {"cell": {"a": 7.89, "b": 6.917, "c": 6.185}, "sites": [["La", "4c", 0.0347, 0.25, 0.1715], ["Rh", "8d", 0.1655, 0.0488, 0.5878], ["Sb", "4c", 0.3764, 0.25, 0.8299]], "relaxed_in": "r²SCAN", "starting_structure": "a calculated one from the Alexandria database"}, "ground_state": {"method": "r²SCAN", "program": "dft", "energy_above_hull_meV_per_atom": 5, "magnetic_order": "none"}, "notes_on_the_results": {"notes": ["The free electrons' plasma energy is 2.64 eV (2.2 along a, 3.6 along b and 1.8 along c). The plasmon is given for light polarised along b, where the crystal conducts best. That polarisation's ε₁ first rises through zero at 0.70 eV, but with an ε₂ of 31 that is too damped to count as a plasmon. The lowest zero that is sharp, or has little loss, is the plasmon at 12.49 eV.", "For light polarised along b, the ε₂ of the transitions between bands is already over 1 at 0.3 eV, the lowest energy that is looked at, so no onset is given. A clear window, in which it stays under 1 just above the plasmon, is looked for only where the plasmon lies under 5 eV.", "The absorption of a small sphere of it in water has no strong, clear peak between 0.5 and 5 eV, but rises to 54 μm² per μm³ by 5 eV. The sphere's plasmon needs ε₁ near −3.5 and a small ε₂.", "From 4.06 eV to 5.84 eV, ε₁ is negative for one polarisation and positive for another, and that is the widest of several such stretches. But to count as hyperbolic it has to be larger in size than ε₂ in both, and no such range is 0.05 eV wide. Within that stretch it comes nearest at 4.60 eV, where ε is −1.0 + 8.6i along a, 0.74 + 8.4i along b and 1.5 + 8.9i along c."]}, "run_times": {"this_property": ["r²SCAN single point with independent-particle optics (16 atoms, 200 k-points, 100-point k-mesh for the optics, 306 bands, k·p interpolation between the k-points): 85 s on 16 vCPUs (AMD EPYC)."]}}